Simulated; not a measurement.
{"formula": "La3Ta2N5S2", "space_group": "I4/mmm", "property": "quasiparticle band gap", "method": {"name": "G₀W₀ from r²SCAN, without phonons or spin–orbit coupling, but for the values that name the coupling", "program": "dft", "known_error": "In our tests on nine chalcogenides, nitrides and silicides of early transition metals, G₀W₀ from r²SCAN missed the measured gap by 0.15 eV on average, and was usually too wide."}, "notes": ["For the gap with spin–orbit coupling, each band edge is moved as the coupling moves it in r²SCAN.", "The DFT code gives the quasiparticle levels, and our own scripts extrapolate them in plane waves and k-points and interpolate them onto a denser mesh of k-points.", "Coordinates of k are in the reciprocal axes of the conventional cell."], "structure": {"cell": {"a": 4.097, "c": 23.23}, "sites": [["La", "2a", 0, 0, 0], ["La", "4e", 0, 0, 0.1664], ["Ta", "4e", 0, 0, 0.416], ["N", "2b", 0, 0, 0.5], ["N", "8g", 0, 0.5, 0.0921], ["S", "4e", 0, 0, 0.298]], "relaxed_in": "r²SCAN", "starting_structure": "a calculated one from the Alexandria database"}, "values": {"band_gap_eV": 0.89, "gap_type": "indirect", "valence_top_at": "zone-boundary point k = (0.5, 0.5, 0)", "conduction_bottom_at": "Γ", "least_direct_gap_eV": 1.19, "least_direct_gap_at": "Γ", "numerical_error_eV": 0.07, "quasiparticle_weight_at_valence_top": 0.73, "quasiparticle_weight_at_conduction_bottom": 0.79, "gap_between_the_same_states_in_r²SCAN_eV": 0.64, "gap_between_the_same_states_with_bare_exchange_eV": 7.0, "band_gap_with_spin_orbit_eV": 0.87, "least_direct_gap_with_spin_orbit_eV": 1.08}, "ground_state": {"method": "r²SCAN", "program": "dft", "energy_above_hull_meV_per_atom": 0, "band_gap_eV": 0.64, "band_gap_with_spin_orbit_eV": 0.62, "magnetic_order": "none"}, "notes_on_the_results": {"notes": ["On 147 k-points, with the screening and the empty bands cut off at 100 eV, G₀W₀'s gap is an unconverged 0.61 eV. Extrapolating the mesh, from 72 and 147 points, changes that by +0.02 eV. Extrapolating the basis, by runs with harder PAW files and cutoffs of up to 260 eV on a coarser mesh, and by a remainder that is fitted to higher cutoffs in small cells, changes it by +0.25 eV. The numerical error is about ±0.07 eV, mostly from the basis.", "Spin–orbit coupling changes r²SCAN's gap by under 0.02 eV."]}, "run_times": {"this_property": ["G₀W₀@r²SCAN quasiparticle energies with their ground state, 4 runs (12 atoms): from 43 s (72 k-points, 491 bands, 100 eV screening cutoff) to 3.3 min (16 k-points, 1,918 bands, 260 eV screening cutoff) on 16 vCPUs (Intel Xeon), summing to 6.7 min.", "G₀W₀@r²SCAN quasiparticle energies with their ground state, 2 runs (12 atoms, 16 k-points): 56 s (491 bands, 100 eV screening cutoff) and 87 s (538 bands, 105 eV screening cutoff) on 4 vCPUs (Intel Xeon).", "r²SCAN single point with band energies (12 atoms, 128 k-points, bands at 31 k-points): 14 s on 4 vCPUs (Intel Xeon).", "r²SCAN+SOC single point with band energies (12 atoms, 100 k-points, with a search for the band edges over many further k-points): 13 s on 16 vCPUs (Intel Xeon).", "Together these used 2.0 vCPU-hours."]}}